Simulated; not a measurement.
{"formula": "Zr3GeO8", "space_group": "I-42m", "property": "point defect", "of": {"defect": "Al on Ge's site"}, "method": {"name": "HSE06 supercell at one k-point, with the atoms relaxed from where r²SCAN left them after a search in PBEsol, and corrected for its size, with r²SCAN's changes of energy in a larger supercell of 144 atoms", "program": "VASP 6.6.1, with our DFT code for the band gap and the permittivities, and pydefect 0.10.1 for the correction", "known_error": "Only two deep acceptors' levels were checked, which were 0.06 and 0.13 eV deeper than measured; those tests had no larger supercell and no relaxation in the hybrid."}, "notes": ["Charges from +1 to −1 were calculated, in a supercell of 60 atoms whose images lie 9.5 Å apart. There, at one mean-value k-point, away from Γ, VASP relaxed ten defect structures with PBEsol, and then, with r²SCAN, the best at each charge that the defect held. A relaxation stops, often at its first step in the second functional, once it is predicted to gain under 4 meV more in the first or 8 meV in the second, and that gain is counted. One that runs out of steps may have up to 50 meV left. The size correction (after Kumagai and Oba) uses a static permittivity of 16 to 27 by axis.", "This Al has no valence electron left to give once the defect's charge is −1, so at +1 the further holes are on the host's atoms, some of which may have formed a new bond. Only the nearest neighbours are listed, so longer bonds may be left out.", "The remaining notes are on the crystal's structure and ground state.", "The gap in r²SCAN is typically 20 to 30% too narrow, by our tests."], "caution": "Some of these results are doubtful; see the notes after them.", "values": {"host_band_gap_eV": 5.72, "stable_charges": [1, -1], "transition_levels": [{"charges": "+1/-1", "above_valence_band_eV": 1.03, "below_conduction_band_eV": 4.69}]}, "structure": {"cell": {"a": 5.015, "c": 10.493}, "sites": [["Zr", "2a", 0, 0, 0], ["Zr", "4d", 0, 0.5, 0.25], ["Ge", "2b", 0, 0, 0.5], ["O", "8i", 0.1961, 0.1961, 0.1598], ["O", "8i", 0.2132, 0.2132, 0.4113]], "relaxed_in": "r²SCAN", "starting_structure": "a measured one from the Crystallography Open Database"}, "ground_state": {"method": "r²SCAN", "program": "our DFT code", "energy_above_hull_meV_per_atom": 2, "magnetic_order": "none"}, "notes_on_the_results": {"notes": ["VASP then relaxed the perfect cell and three of the defect's structures in HSE06, on the same lattice. The perfect cell's atoms hardly moved. The valence-band top is the perfect cell's highest level, moved by r²SCAN's step from its k-point to the true top, and the gap of 5.7 eV is HSE06's by our DFT code.", "With r²SCAN, VASP also relaxed the states that are stable or nearly so in a larger supercell, of 144 atoms whose images lie 11.9 Å apart, and corrected them likewise. That changed their energies by +0.20 eV at +1, +0.02 eV at 0 and +0.02 eV at −1. HSE06 wasn't run in that cell, and its energies at those charges are given the same changes.", "As the Fermi level rises through the gap, the defect's charge goes from +1 to −1. (+1/−1) lies 1.03 eV above the valence-band top and 4.69 eV below the conduction-band bottom. It takes more than one electron at once (negative U), and there the charge 0 lies 0.48 eV higher.", "Counting from the valence-band top, the study from r²SCAN's energies, in the same gap, has (+1/−1) at 0.95 eV.", "At a charge of −1, it has 4 O at 1.80 Å, where Ge had 4 O at 1.77 Å. At a charge of +1, it has 5 O at 1.74 to 1.95 Å, where Ge had 4 O at 1.77 Å, and lies 0.5 Å off the site, and 2 O atoms have moved 0.7 to 0.8 Å off their sites.", "The defect's own relaxation in HSE06 gained 0.02 eV at +1, 0.01 eV at 0 and 0.01 eV at −1.", "The following capture's numbers are only for information, and aren't settled, since one of its two states isn't counted as stable. At a charge of 0 the defect can capture an electron from the conduction-band bottom, which frees 5.17 eV. The atoms then move, by 3.2 amu^½ Å in mass-weighted distance, and give 1.56 eV to phonons, so the emission peaks at 3.60 eV. Of that relaxation, 0.41 eV is the correction for the cell's size, mostly for the ions' polarisation beyond it. The motion and its forces are only those within the cell. By the forces that set off that motion, the phonons' mean energy is 51 meV, and so the Huang–Rhys factor is 31. That makes the band 0.66 eV wide at half its height in the cold, and 0.76 eV at 300 K. The two states' parabolas cross 2.1 eV up, which is the classical barrier to capture without light. Any error in HSE06's gap passes into these energies. This capture is at the level (0/−1), 0.56 eV above the valence-band top and 5.17 eV below the conduction-band bottom. That isn't among the levels above, since the state at a charge of 0 misses being stable by 0.48 eV where it comes nearest. In that state, with one unpaired electron and 69% of the atoms' spin on one O, it has 4 O at 1.77 to 1.85 Å, where Ge had 4 O at 1.77 Å.", "HSE06 often makes so wide a gap too narrow, by a few tenths of an eV or, in the widest, by over 2 eV, so levels may lie further from one edge or both than is given, and one just inside the true gap may be missed."]}, "run_times": {"this_property": ["Our DFT code, r²SCAN single point (12 atoms, 75 k-points): 4 s on 4 vCPUs (AMD EPYC 9R45).", "Our DFT code, HSE06 single point with band energies (12 atoms, 75 k-points, bands at 6 k-points): 53 s on 16 vCPUs (AMD EPYC).", "Our DFT code, r²SCAN single point with band energies (12 atoms, 147 k-points, bands at 4 k-points): 10 s on 4 vCPUs (Intel Xeon 6975P-C).", "Our DFT code, r²SCAN DFPT Γ-point phonons, permittivity and Born charges with their ground state (12 atoms, 75 k-points, 75-point k-mesh for the density and further k-points of its own for the field's response): 77 s on 4 vCPUs (Intel Xeon Platinum 8488C).", "pydefect, finite-size charge corrections, 22 runs: 2 to 3 s each on 4 vCPUs, summing to 45 s.", "Its runs, timed or not, include those on the perfect crystal, and the semilocal search for the defect's structures."]}}